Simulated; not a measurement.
{"formula": "Sn2AsSe4", "space_group": "Cc", "property": "Bader charges", "method": {"name": "r²SCAN+rVV10, with Bader's analysis of the density", "program": "our DFT code", "known_error": "In our tests on over 100 crystals, our DFT code's and VASP's mean charges of an element differed by 0.01 e in the median, and by about 0.3 e at most, in perchlorates, where our DFT code's match a calculation with all the electrons."}, "notes": ["Sites are numbered by element in the order of the structure's list, and are given only where an element's atoms differ by 0.05 e or more.", "A Bader charge is not an oxidation state: in a salt it's usually smaller, and in an alloy it also counts how the atoms share the space.", "Our own script averages the atoms' charges, and gives any maximum of the density on a bond between two like atoms of a non-metal or metalloid to those atoms.", "Electrons between the atoms, as in an electride, count as an atom's unless the density has a maximum there.", "The values leave out spin–orbit coupling."], "values": {"mean_charges_e": {"Sn": 1.05, "As": 0.57, "Se": -0.67}, "charges_of_unlike_sites_e": {"Sn1": 0.99, "Sn2": 1.11, "Se1": -0.67, "Se2": -0.64, "Se3": -0.63, "Se4": -0.73}, "mean_basin_volumes_Å3": {"Sn": 22.1, "As": 19.3, "Se": 31.7}}, "structure": {"cell": {"a": 8.216, "b": 13.845, "c": 7.76, "beta": 120.36}, "sites": [["Sn", "4a", 0, 0.1104, 0], ["Sn", "4a", 0.0166, 0.3619, 0.485], ["As", "4a", 0.4732, 0.1184, 0.4592], ["Se", "4a", 0.1632, 0.4818, 0.8418], ["Se", "4a", 0.2114, 0.0047, 0.3455], ["Se", "4a", 0.3414, 0.2293, 0.1655], ["Se", "4a", 0.3384, 0.2532, 0.6487]], "relaxed_in": "r²SCAN+rVV10", "starting_structure": "a calculated one from the Alexandria database"}, "ground_state": {"method": "r²SCAN+rVV10", "program": "our DFT code", "energy_above_hull_meV_per_atom": 129, "magnetic_order": "none"}, "run_times": {"this_property": ["Our DFT code, r²SCAN+rVV10 single point with Bader charges (14 atoms, 252 k-points): 44 s on 16 vCPUs (AMD EPYC)."]}}